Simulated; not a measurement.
{"formula": "ScCrO3", "space_group": "P2_13", "property": "band gap", "method": {"name": "HSE06, without phonons or spin–orbit coupling", "program": "dft", "known_error": "In our tests on 44 magnetic insulators of 3d metals, HSE06 missed the measured gap, mostly an edge of absorption, by 0.7 eV on average, and was usually too wide."}, "notes": ["Excitations within a partly filled d shell can absorb light far below this gap.", "The remaining notes are on the crystal's structure and ground state.", "r²SCAN+U can choose the wrong magnetic order, or give one to a crystal that really has none."], "caution": "The crystal's structure or ground state is in some doubt; see the notes after the results.", "values": {"band_gap_eV": 4.48, "gap_type": "direct", "valence_top_at": "X", "conduction_bottom_at": "X", "least_direct_gap_eV": 4.48, "sizes_of_the_largest_moments_within_atomic_spheres_μB": {"Cr": 2.46}}, "measured": ["Measured on ScCrO3 (Pnma): ordered moment 2.7 μB (for Cr, at 1.5 K, by neutron diffraction, on a powder).", "Measured on ScCrO3 (Pnma): ordered moment 2.7 μB (for Cr, 1.5 K, neutron powder diffraction)."], "structure": {"cell": {"a": 6}, "sites": [["Sc", "4a", 0.368, 0.368, 0.368], ["Cr", "4a", 0.0929, 0.0929, 0.0929], ["O", "12b", 0.0211, 0.277, 0.3625]], "relaxed_in": "r²SCAN+U (U = 1 eV on Cr)", "starting_structure": "a calculated one from the Alexandria database"}, "ground_state": {"method": "r²SCAN+U", "program": "dft", "energy_above_hull_meV_per_atom": 87, "band_gap_eV": 2.99, "magnetic_order": "antiferromagnetic"}, "notes_on_the_results": {"notes": ["The remaining notes are on the crystal's structure and ground state.", "Another structure of this formula, one from the Materials Project in space group Pnma, lies 63 meV per atom below the crystal."]}, "run_times": {"this_property": ["HSE06 single point with band energies (20 atoms, 36 k-points, bands at 8 k-points, spin-polarised): 56 s on 16 vCPUs (AMD EPYC)."]}}